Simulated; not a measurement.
{"formula": "SrScAsO", "space_group": "Pmc2_1", "property": "refractive index and optical absorption", "method": {"name": "r²SCAN by independent particles, moved to HSE06's gap, without excitons, local fields, phonons or spin–orbit coupling", "program": "dft", "known_error": "In our tests on 54 crystals with direct gaps over 1.2 eV, it missed the refractive index measured below the gap by 3% on average, while Abbe numbers were about a quarter too high, and absorption near the edge was often only half the measured."}, "notes": ["The onsets share the error of HSE06's gap. In our tests on 150 semiconductors to which it gave 1 to 4 eV, HSE06 missed the measured gap by 0.3 eV on average, and was up to about 1 eV too narrow in ionic ones.", "Coordinates of k are in the reciprocal axes of the conventional cell.", "The remaining notes are on the crystal's structure and ground state.", "The gap in r²SCAN is typically 20 to 30% too narrow, by our tests."], "values": {"refractive_index_at_long_wavelengths": 2.43, "electronic_permittivity": 5.9, "refractive_index_at_589_nm": 2.75, "refractive_index_at_589_nm_by_polarisation": {"along a": 3.01, "along b": 2.59, "along c": 2.62}, "birefringence_at_long_wavelengths": 0.274, "birefringence_at_589_nm": 0.422, "abbe_number": null, "onset_of_direct_absorption_at_1_per_μm_eV": 2.39, "onset_above_band_gap_eV": 0.18, "onset_of_direct_absorption_at_10_per_μm_eV": 2.76, "direct_absorption_at_589_nm_per_μm": 0, "efficiency_of_an_ideal_solar_cell_0.5_μm_thick_by_direct_absorption_percent": 13.8}, "structure": {"cell": {"a": 4.547, "b": 6.989, "c": 6.239}, "sites": [["Sr", "2a", 0, 0.2118, 0], ["Sc", "2b", 0.5, 0.3942, 0.3922], ["As", "2a", 0, 0.238, 0.5073], ["O", "2b", 0.5, 0.3673, 0.0684]], "relaxed_in": "r²SCAN", "starting_structure": "a calculated one from the Open Quantum Materials Database"}, "ground_state": {"method": "r²SCAN", "program": "dft", "energy_above_hull_meV_per_atom": 126, "magnetic_order": "none"}, "notes_on_the_results": {"notes": ["Every transition is moved up by 0.42 eV, which makes the least direct gap 2.27 eV, as in HSE06. The band gap in HSE06 is 2.20 eV, and without phonons nothing is absorbed between the two.", "The transition across r²SCAN's least direct gap, at the zone-boundary point k = (0.5, 0, 0), is weak: its Kane energy 2|p|²/m is 0.02 eV, as a mean over polarisations (0.04 along a, 0.00 along b and 0.00 along c). That is summed over the 2 transitions within about 0.03 eV of the lowest. The first transition at that point whose mean Kane energy is 1 eV or more lies 0.24 eV higher.", "Some polarisation reaches 1 per μm at 2.32 eV, and at 2.46 eV all of them do, a spread of 0.14 eV. By axis, it is first reached at 2.46 eV along a, 2.46 eV along b and 2.32 eV along c.", "Up to 9 eV, the mean ε₂, smoothed by 0.1 eV, has peaks of 9.2 at 4.2 eV and 5.0 at 7.0 eV.", "The mean index rises by 0.4443 from 656 to 486 nm, for an Abbe number of 3.9, which doesn't count, since the crystal absorbs at or near those wavelengths.", "Sunlight (AM1.5G) offers 10.5 mA/cm² above the band gap of 2.20 eV, of which a film 500 nm thick on a mirror, with no reflection at its front, absorbs 7.9 by direct transitions. With only the radiative loss of a perfect absorber with that gap, a film's efficiency would be 13.8%."]}, "run_times": {"this_property": ["HSE06 single point with band energies (8 atoms, 54 k-points, bands at 2 k-points): 12 s on 16 vCPUs (AMD EPYC).", "r²SCAN single point with independent-particle optics (8 atoms, 72 k-points, 99 bands, k·p interpolation between the k-points): 52 s on 4 vCPUs (AMD EPYC).", "r²SCAN single point with independent-particle optics (8 atoms, 72 k-points, 1 k-point for the optics, 35 empty bands): 19 s on 4 vCPUs (AMD EPYC).", "Together these used 7.9 vCPU-minutes."]}}